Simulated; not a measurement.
{"material": "amorphous SiO₂/largely crystalline HfO₂ with an oxide layer of 50% Ba and 50% Rb", "family": "dipole layers between amorphous silica and largely crystalline hafnia", "design": {"dopant": "Ba", "codopant": "Rb", "share": 50}, "added_cations_1e14_per_cm2": {"Ba": 3.63, "Rb": 3.63}, "method": "Learned potentials made this structure. NEP89 quenched the two films, and PET-MAD relaxed them, and then, with every mass set to 25 u, melted the middle of the stack at 5000 K, held it at 3200 K for 4.5 ps, cooled it to 1400 K in 9 ps and then to 100 K, and relaxed it. r²SCAN at 500 eV (PAW, Γ point, dipole correction) then relaxed it for up to 12 steps, towards 0.12 eV/Å. Atoms tagged 0 stayed where the potentials put them, and those tagged 2 moved as one body. The undoped stacks' and crystalline oxides' values were calculated beforehand in the DFT code, with the same PAW files. A threshold shift is the vacuum step of a blank, which is the same stack with a layer of HfO₂, less this stack's.", "check_against_measurements": "This method missed its check: for six elements, differences between mean shifts were 0.32 V off, where 0.25 was allowed and predicting no change gives 0.44. That supports a large change's direction, and not its size. The other quantities are unchecked. No measured shift was compared for Ba. No measured shift was compared for Rb.", "limits": "There is no silicon channel, gate metal or fixed charge, and the layer was put at the interface by hand. The potentials have no explicit long-range electrostatics. PET-MAD's energies favour large dipoles more than r²SCAN's do, so it probably exaggerates differences between layers. The slab's free faces can set its gap. The melt's height is fixed by an assumed volume for each oxide, which the added thickness mostly repeats.", "note": "This is one small glass. Its step scatters from glass to glass by 0.6 to 1.2 V, depending on the layer, so only the mean of many is a prediction. A state's shares are as the DFT code divides it among the atoms, and another division would give other shares.", "zero_of_the_shifts": "The blank only adds HfO₂ to HfO₂, which should shift nothing, yet its vacuum step lies 0.26 ± 0.05 V from that of the stack with no layer, for an unknown cause. So the zero of these shifts is unsure by about that much, and those from the blank were mostly more negative than the measured ones.", "threshold_shift_of_all_cells_V": {"mean": -1.64, "standard_error": 0.106, "cells": 126, "mean_from_the_stack_with_no_layer": -1.378}, "r2SCAN": {"vacuum_step_hafnia_less_silica_eV": -0.224, "slab_gap_eV": 4.012, "highest_filled_state_shares": {"O": 0.93, "Si": 0.05, "Hf": 0.0, "Ba": 0.01, "Rb": 0.01}, "lowest_empty_state_shares": {"O": 0.65, "Si": 0.16, "Hf": 0.02, "Ba": 0.07, "Rb": 0.1}, "threshold_shift_V": -0.878, "largest_force_left_eV_per_angstrom": 0.066, "dopants": {"Ba": {"effective_coordination_number": 5.06, "oxygen_bond_angstrom": 2.659, "share_of_its_oxygens_on_Si": 0.41, "share_of_its_oxygens_on_Hf": 0.59}, "Rb": {"effective_coordination_number": 5.22, "oxygen_bond_angstrom": 2.954, "share_of_its_oxygens_on_Si": 0.41, "share_of_its_oxygens_on_Hf": 0.59}}, "Si_O_Si_bridges": 46, "oxygens_on_one_Si": 4, "O_O_bonds": 0}, "structure_from_the_learned_potentials": {"cell_angstrom": [10.5, 10.5, 29.0], "elements": "O Si O Si O O Si Si O Si O Si O O O O Si O O O O Si Si O O O Si O O O O O Si O O O O Si O O O O Si O O Si Si Si O O O Si O O Si O O O O O O Si Si O O O O O Si Si Si Si O O O O O Hf O Hf O Hf O O O O Hf O O O Hf O O O Hf Hf O O O O O Hf O O O Hf O O O O O Hf Hf Hf Hf Hf Hf O O Hf O O O O Hf Hf O Hf O O Hf O Hf O O O O Hf Hf Hf O O O O O Ba O Ba O O Rb Ba Rb Rb O Ba Rb O", "tags": "11000111100000111010100001100110101010001001010000001100100111111111110012121112111122121221121111122122122212211212212221221212222211112212121111111111111111", "positions_angstrom": [[3.53, 7.725, 12.626], [7.003, 2.321, 10.95], [5.775, 4.204, 5.282], [0.482, 7.724, 5.925], [7.397, 4.171, 7.292], [2.892, 3.756, 9.698], [5.843, 10.176, 10.761], [2.287, 8.73, 12.328], [6.773, 3.632, 11.921], [7.151, 4.893, 5.845], [1.87, 5.605, 8.161], [2.647, 4.184, 8.171], [4.549, 8.046, 6.183], [10.038, 4.964, 7.157], [7.025, 2.656, 9.386], [7.189, 5.324, 10.1], [6.26, 6.572, 9.643], [0.224, 9.252, 5.381], [7.429, 7.743, 9.554], [6.677, 8.81, 7.296], [5.783, 1.293, 11.263], [1.114, 0.074, 5.834], [10.056, 5.0, 5.526], [2.691, 8.866, 8.086], [0.391, 0.531, 7.202], [1.266, 4.704, 11.593], [2.696, 4.005, 11.267], [0.072, 7.45, 7.501], [1.223, 1.496, 5.052], [10.252, 5.863, 9.703], [0.556, 1.276, 11.802], [8.544, 4.627, 5.021], [2.918, 9.506, 9.591], [0.797, 4.043, 5.045], [2.833, 2.479, 11.896], [3.434, 2.932, 5.336], [6.936, 10.28, 9.537], [5.918, 7.465, 6.814], [4.088, 4.281, 7.436], [10.306, 6.548, 5.043], [5.101, 6.092, 13.784], [8.363, 1.619, 7.387], [0.286, 5.98, 8.181], [10.349, 3.198, 10.042], [2.669, 10.062, 5.887], [7.586, 5.096, 11.683], [9.507, 0.617, 8.009], [7.537, 9.067, 8.642], [5.611, 6.534, 8.107], [2.092, 7.518, 5.873], [8.942, 9.605, 8.114], [4.738, 3.371, 6.239], [8.472, 1.775, 11.454], [9.913, 0.793, 9.541], [7.131, 2.637, 7.776], [1.788, 3.089, 7.299], [7.493, 6.28, 12.674], [5.706, 2.26, 7.01], [6.842, 6.506, 5.877], [9.181, 4.644, 11.798], [4.488, 9.638, 9.995], [9.928, 1.796, 10.747], [4.494, 6.42, 12.354], [5.174, 6.739, 10.849], [3.761, 4.942, 11.983], [2.074, 8.598, 10.669], [6.351, 9.337, 11.973], [2.361, 0.549, 9.931], [2.159, 1.024, 11.484], [10.382, 4.641, 10.762], [1.808, 2.898, 5.661], [3.081, 8.616, 6.521], [0.124, 1.169, 18.62], [1.985, 9.019, 23.975], [10.262, 9.238, 17.507], [5.486, 9.017, 23.971], [1.341, 7.909, 19.549], [0.124, 6.111, 19.571], [3.372, 9.369, 18.927], [3.736, 2.62, 23.537], [6.078, 2.649, 19.276], [3.638, 0.828, 19.726], [4.739, 0.813, 17.884], [2.581, 2.505, 19.555], [3.738, 4.089, 22.146], [7.238, 4.088, 22.155], [6.081, 2.147, 16.996], [1.994, 6.576, 23.919], [9.277, 7.84, 19.705], [0.235, 4.092, 22.158], [7.235, 2.615, 23.542], [10.366, 6.43, 17.587], [5.539, 0.137, 20.306], [8.985, 6.575, 23.926], [3.253, 7.179, 19.79], [7.333, 4.25, 19.39], [1.747, 0.168, 20.375], [7.232, 8.847, 18.463], [1.973, 5.529, 20.329], [1.989, 3.768, 23.967], [7.24, 1.363, 21.955], [0.079, 9.572, 19.45], [3.744, 6.618, 21.961], [0.228, 1.366, 21.96], [7.847, 1.11, 17.792], [5.488, 5.207, 22.443], [0.233, 9.338, 22.161], [7.239, 6.616, 21.964], [7.63, 3.714, 17.383], [3.734, 9.337, 22.154], [8.984, 3.767, 23.975], [5.257, 9.305, 18.163], [0.683, 2.362, 20.053], [3.737, 7.869, 23.548], [8.811, 7.782, 17.462], [0.235, 7.871, 23.554], [8.986, 5.208, 22.451], [8.857, 5.359, 20.38], [5.487, 1.324, 23.907], [7.236, 7.868, 23.551], [3.735, 1.363, 21.955], [8.975, 10.434, 20.378], [7.238, 9.335, 22.157], [5.487, 6.573, 23.92], [9.381, 2.583, 17.626], [0.234, 2.62, 23.545], [4.921, 3.535, 16.21], [5.487, 10.451, 22.438], [0.238, 6.618, 21.969], [8.984, 9.019, 23.979], [1.984, 10.455, 22.444], [5.483, 3.766, 23.968], [7.128, 7.248, 19.964], [2.768, 10.374, 12.46], [8.077, 7.709, 15.692], [7.485, 6.204, 18.312], [1.984, 1.328, 23.912], [8.984, 10.455, 22.445], [7.37, 1.102, 19.769], [1.989, 5.208, 22.445], [6.283, 1.247, 15.266], [8.982, 1.325, 23.918], [8.64, 2.685, 19.905], [5.92, 5.396, 20.289], [5.241, 7.885, 19.755], [6.274, 9.06, 14.415], [1.055, 8.52, 13.279], [4.986, 2.878, 13.796], [10.175, 2.719, 15.935], [3.411, 6.481, 18.014], [9.984, 0.343, 14.678], [5.642, 5.974, 16.374], [2.353, 3.942, 17.221], [9.253, 8.232, 11.655], [0.127, 3.894, 18.841], [2.069, 8.126, 16.648], [9.362, 5.256, 14.776], [4.783, 8.545, 16.461]]}, "structure_after_r2SCAN": {"cell_angstrom": [10.5, 10.5, 29.0], "elements": "O Si O Si O O Si Si O Si O Si O O O O Si O O O O Si Si O O O Si O O O O O Si O O O O Si O O O O Si O O Si Si Si O O O Si O O Si O O O O O O Si Si O O O O O Si Si Si Si O O O O O Hf O Hf O Hf O O O O Hf O O O Hf O O O Hf Hf O O O O O Hf O O O Hf O O O O O Hf Hf Hf Hf Hf Hf O O Hf O O O O Hf Hf O Hf O O Hf O Hf O O O O Hf Hf Hf O O O O O Ba O Ba O O Rb Ba Rb Rb O Ba Rb O", "tags": "11000111100000111010100001100110101010001001010000001100100111111111110012121112111122121221121111122122122212211212212221221212222211112212121111111111111111", "positions_angstrom": [[3.555, 7.749, 12.57], [6.965, 2.297, 10.934], [5.775, 4.204, 5.282], [0.482, 7.724, 5.925], [7.397, 4.171, 7.292], [2.842, 3.709, 9.678], [5.815, 10.181, 10.707], [2.266, 8.709, 12.31], [6.743, 3.616, 11.877], [7.151, 4.893, 5.845], [1.87, 5.605, 8.161], [2.647, 4.184, 8.171], [4.549, 8.046, 6.183], [10.038, 4.964, 7.157], [7.023, 2.657, 9.376], [7.168, 5.312, 10.053], [6.25, 6.579, 9.64], [0.224, 9.252, 5.381], [7.421, 7.751, 9.561], [6.677, 8.81, 7.296], [5.721, 1.291, 11.202], [1.114, 0.074, 5.834], [10.056, 5.0, 5.526], [2.691, 8.866, 8.086], [0.391, 0.531, 7.202], [1.212, 4.691, 11.574], [2.63, 3.988, 11.239], [0.072, 7.45, 7.501], [1.223, 1.496, 5.052], [10.225, 5.861, 9.688], [0.498, 1.251, 11.798], [8.544, 4.627, 5.021], [2.884, 9.501, 9.594], [0.797, 4.043, 5.045], [2.751, 2.466, 11.869], [3.434, 2.932, 5.336], [6.89, 10.302, 9.468], [5.918, 7.465, 6.814], [4.088, 4.281, 7.436], [10.306, 6.548, 5.043], [4.969, 6.019, 13.772], [8.363, 1.619, 7.387], [0.286, 5.98, 8.181], [10.224, 3.212, 10.08], [2.669, 10.062, 5.887], [7.509, 5.092, 11.647], [9.507, 0.617, 8.009], [7.537, 9.067, 8.642], [5.611, 6.534, 8.107], [2.092, 7.518, 5.873], [8.942, 9.605, 8.114], [4.738, 3.371, 6.239], [8.41, 1.722, 11.461], [9.902, 0.808, 9.533], [7.131, 2.637, 7.776], [1.788, 3.089, 7.299], [7.273, 6.274, 12.613], [5.706, 2.26, 7.01], [6.842, 6.506, 5.877], [9.123, 4.749, 11.824], [4.455, 9.632, 9.974], [9.867, 1.783, 10.762], [4.456, 6.392, 12.316], [5.131, 6.722, 10.808], [3.714, 4.937, 11.895], [2.038, 8.581, 10.654], [6.383, 9.336, 11.884], [2.314, 0.536, 9.922], [2.095, 1.002, 11.475], [10.312, 4.663, 10.776], [1.808, 2.898, 5.661], [3.081, 8.616, 6.521], [-0.152, 1.128, 18.422], [1.71, 8.965, 23.723], [10.034, 9.225, 17.314], [5.21, 8.963, 23.719], [1.065, 7.85, 19.328], [-0.146, 6.068, 19.314], [3.1, 9.288, 18.716], [3.461, 2.566, 23.285], [5.819, 2.578, 19.042], [3.356, 0.77, 19.487], [4.444, 0.742, 17.652], [2.303, 2.439, 19.271], [3.463, 4.035, 21.894], [6.962, 4.034, 21.903], [5.806, 2.069, 16.812], [1.719, 6.522, 23.667], [9.016, 7.793, 19.459], [-0.04, 4.038, 21.906], [6.96, 2.561, 23.29], [10.108, 6.408, 17.332], [5.269, 0.05, 20.053], [8.71, 6.521, 23.674], [2.964, 7.113, 19.536], [7.087, 4.177, 19.15], [1.481, 0.113, 20.136], [6.971, 8.794, 18.21], [1.687, 5.458, 20.086], [1.714, 3.714, 23.715], [6.964, 1.309, 21.703], [-0.169, 9.527, 19.257], [3.469, 6.563, 21.709], [-0.047, 1.312, 21.708], [7.584, 1.029, 17.567], [5.213, 5.152, 22.191], [-0.042, 9.284, 21.909], [6.963, 6.562, 21.712], [7.36, 3.643, 17.14], [3.459, 9.283, 21.902], [8.708, 3.713, 23.723], [4.985, 9.242, 17.954], [0.417, 2.347, 19.824], [3.462, 7.814, 23.296], [8.581, 7.795, 17.211], [-0.04, 7.817, 23.302], [8.71, 5.154, 22.199], [8.575, 5.328, 20.123], [5.212, 1.27, 23.655], [6.96, 7.814, 23.299], [3.459, 1.308, 21.703], [8.697, 10.37, 20.137], [6.962, 9.281, 21.905], [5.212, 6.519, 23.668], [9.109, 2.492, 17.403], [-0.041, 2.566, 23.293], [4.624, 3.435, 16.043], [5.211, 10.397, 22.186], [-0.038, 6.564, 21.717], [8.708, 8.965, 23.727], [1.709, 10.401, 22.192], [5.208, 3.711, 23.716], [6.898, 7.175, 19.701], [2.715, 10.355, 12.441], [8.083, 7.931, 15.366], [7.268, 6.165, 18.023], [1.709, 1.274, 23.66], [8.709, 10.401, 22.193], [7.106, 1.028, 19.548], [1.713, 5.154, 22.193], [6.041, 1.173, 15.084], [8.706, 1.27, 23.666], [8.372, 2.621, 19.684], [5.673, 5.323, 20.012], [4.976, 7.748, 19.425], [6.007, 8.96, 14.293], [1.065, 8.45, 13.289], [4.854, 2.864, 13.659], [9.9, 2.603, 15.711], [3.026, 6.384, 17.768], [9.537, 0.131, 14.68], [5.209, 5.87, 16.404], [2.006, 3.843, 16.9], [9.098, 8.204, 11.908], [-0.165, 3.841, 18.585], [1.77, 8.098, 16.362], [8.955, 5.128, 14.824], [4.483, 8.453, 16.275]]}, "run_times": ["melt and quench of 2 cells with the learned potential PET-MAD, 64 runs (158 atoms): 2,030 to 7,822 s each on 4 vCPUs (AMD EPYC, Intel Xeon).", "r²SCAN relaxation, 126 runs (158 atoms): 132 to 1,208 s each on 16 vCPUs (AMD EPYC, Intel Xeon).", "HSE06 single point, 4 runs (158 atoms): 403 to 913 s each on 16 vCPUs (AMD EPYC, Intel Xeon)."]}